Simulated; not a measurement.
{"subject": "Diffusion of one Zr adatom on Fe(110)", "series": ["Adatoms on Fe(110), in which the adatom changes", "Zr adatoms on metals' bcc (110) faces, in which the substrate's metal changes"], "substrate": "The cell has Fe₆₄ and one adatom, in 9.91 × 9.91 Å at 109°, and is 21.6 Å high. It was cut from the bcc crystal (a = 2.861 Å in RPBE), with close-packed rows along x, and its lowest 32 atoms are held. In RPBE the slab's moments of over 0.3 μB are all parallel. The clean slab was relaxed in each semilocal method, also from one random shake, which found nothing lower by over 0.02 eV. No other reconstruction was tried, whatever the real face does.", "method": {"RPBE": "Plane-wave PAW in the DFT code, with a cutoff of 420 eV (the middle of a smooth one), 3 × 3 k-points centred on Γ, Gaussian smearing of 0.15 eV extrapolated to zero, and a dipole correction. Spin is collinear, with a free moment. Each site and saddle is converged to 0.03 eV/Å on DFT's own forces, and each saddle's DFT curvature along its path is negative or nearly zero, unless a doubt says otherwise. Forces had an SCF tolerance of 1e-6 eV an atom, which is looser than the default. Each energy had the default, and the program's search for lower electronic states. In a magnetic slab that search keeps the order of the slab's moments.", "r²SCAN+rVV10": "Converged in the same way at its own lattice constant (-0.2%), with a cutoff of 510 eV. Its points began at RPBE's, and it had no search of its own for other sites or paths.", "search": "The learned potential PET-OMat-S v1.0.0, corrected to this case's 8 RPBE points, proposed the structures. From 6 unlike places it found 1 site and traced 2 paths between sites, and 2 exchanges with one surface atom, of which DFT followed the lowest if it came within about 0.6 eV of the hops. Every energy here is DFT's, but which sites a saddle joins, and the stability of each point in other directions, rest on that corrected potential. An exchange that DFT didn't follow can still end far below the adatom's lowest site.", "left_out": "The energies have no zero-point or thermal part, and no spin–orbit coupling. The cell is neutral, and the surface has no defects but those named."}, "known_errors": ["Against 87 measured barriers on flat faces, mostly of metals, r²SCAN+rVV10's median error is 26% (0.08 eV), more often too high than too low, which misses our mark of 20%. Between cases that share an adatom or a substrate and differ by over 0.1 eV, it has the right order in 169 of 186 pairs, with a mean error of 47% of the mean difference. The measurements have errors too, and those of different laboratories sometimes differ severalfold. On the 67 that all three have, the median errors are 25% in r²SCAN+rVV10, 26% in PBEsol and 19% in RPBE.", "Against 26 measured adsorption energies of metal atoms, nearly all on metals, r²SCAN+rVV10's median error is 26% (0.53 eV; always guessing the measured median gives 15%), and it binds too strongly in 21. That misses our mark of 10%.", "A harder search from other starts, begun on another potential, was made for 24 random cases of this sort. It changed none of 31 barriers by over 0.03 eV, and 2 more had a value in only one of the searches. Rearranged structures are only met by chance, and it met one over 0.1 eV below the usual search's lowest in 1 of those cases. In one its lowest site was 1.6 eV (20%) higher.", "In 15 random cases on flat metals, two more layers with a finer k-mesh and more vacuum changed barriers by a mean of 0.01 eV (2% of their mean size) and at most 0.03 eV, and adsorption energies by a mean of 0.04 eV (1% or less of their mean size) and at most 0.14 eV. In 1 case the larger cell gave no barrier. In one more the two cells' lowest sites were unlike structures, 2.8 eV apart.", "In 11 random cases on flat metals, a wider cell changed barriers by a mean of 0.01 eV (3% of their mean size) and at most 0.07 eV, and adsorption energies by a mean of 0.04 eV (1% of their mean size) and at most 0.11 eV. In one more the two cells' lowest sites were unlike structures, 1.1 eV apart."], "meanings": "An adsorption energy is from the clean slab and the free atom, and is negative where the atom binds. A barrier for hopping is the highest saddle on the lowest route that was found from the adatom's lowest site to a copy of it, less that site's energy. A structure counts as rearranged, and not as a site, if an atom of the slab has left its place, or if the adatom lies over 2 Å below where it would touch the slab from above (by covalent radii).", "energies_eV": {"barrier for hopping, in the easiest direction": {"RPBE": 0.116, "r²SCAN+rVV10": 0.154}, "adsorption energy": {"RPBE": -6.038, "r²SCAN+rVV10": -6.321}}, "rates_per_second": {"about": "At 25, 100, 250 and 400 °C, for crossing one copy of that saddle from the site that its barrier counts from, by transition-state theory with no tunnelling or recrossing. Every method takes RPBE's prefactors, which treat the adatom alone, on a held slab, as a quantum harmonic oscillator. The prefactors haven't been checked against measurements, and an error of 0.1 eV in a barrier changes a rate 49-fold at 25 °C and 5.6-fold at 400 °C.", "hopping, in the easiest direction": {"prefactor": "1.1e12, 1.1e12, 1.1e12, 1.1e12 (from vibrations of 1.3, 1.5 and 5.8 THz at the site, and 1.8 and 6.0 THz across the saddle)", "RPBE": "1.2e10, 2.9e10, 8.1e10, 1.4e11", "r²SCAN+rVV10": "2.7e9, 8.9e9, 3.5e10, 7.5e10"}}, "routes_in_RPBE": {"barrier for hopping, in the easiest direction": "Routes of this height span the whole plane. On the corrected potential one of them has 1 move, of 2.5 Å, and advances by (0.8, -2.3) Å."}, "sites_and_saddles_in_RPBE": {"lowest site": {"place": "a long bridge (the lattice's own site)", "nearest_neighbours_A": "2 Fe at 2.40, 2 Fe at 2.72", "height_over_the_clean_slab's_outermost_atom_A": 1.82, "most_displaced_atom_of_the_slab": "Fe, by 0.10 Å", "adatom's_Bader_charge_e": 0.88, "adatom's_Hirshfeld_moment_muB_along_the_top_layer's": -0.97, "change_in_the_work_function_eV": -0.86, "atoms_around_the_adatom_A": "Zr 0.00 0.00 0.00; Fe 0.84 1.17 -1.91; Fe -0.84 -1.19 -1.91; Fe -1.65 1.15 -1.83; Fe 1.64 -1.17 -1.82; Fe -0.03 3.46 -1.77; Fe 3.28 1.12 -1.77; Fe -3.28 -1.14 -1.78; Fe 0.00 -0.01 -3.90; Fe 0.02 -3.48 -1.77"}, "saddle of the hop": {"energy_over_the_lowest_site_eV": 0.116, "place": "a short bridge", "nearest_neighbours_A": "2 Fe at 2.33", "height_over_the_clean_slab's_outermost_atom_A": 1.82, "most_displaced_atom_of_the_slab": "Fe, by 0.13 Å", "adatom's_Bader_charge_e": 0.89, "adatom's_Hirshfeld_moment_muB_along_the_top_layer's": -0.9, "change_in_the_work_function_eV": -0.83, "adatom's_rough_share_of_the_motion_along_the_path": 0.94, "atoms_around_the_adatom_A": "Zr 0.00 0.00 0.00; Fe -0.41 1.21 -1.94; Fe 0.41 -1.22 -1.94; Fe 2.03 1.14 -1.80; Fe -2.03 -1.15 -1.80; Fe -2.85 1.16 -1.77; Fe 2.85 -1.17 -1.77; Fe 1.25 0.01 -3.88; Fe -1.25 -0.02 -3.88; Fe 1.22 3.47 -1.79; Fe -1.22 -3.48 -1.79; Fe -1.26 3.49 -1.78; Fe 1.26 -3.50 -1.78"}}, "clean_surface": {"work_function_eV": {"RPBE": 4.62, "r²SCAN+rVV10": 4.99}, "top_layer's_d_band_centre_from_the_Fermi_level_eV": {"RPBE": {"Fe": -0.7}}, "largest_Hirshfeld_moment_of_an_atom_muB": {"RPBE": 2.73, "r²SCAN+rVV10": 2.88}}, "free_atom": {"moment_muB": {"RPBE": 2.0, "r²SCAN+rVV10": 4.0}, "note": "Each is that method's lowest state, while the real atom has 2 unpaired electrons (by ASE's table)."}, "run_times": ["r²SCAN+rVV10 relaxation of a bulk metal in the DFT code (1 atoms): 10 s on 8 vCPUs (AMD EPYC).", "r²SCAN+rVV10 relaxation of a clean slab (64 atoms): 313 s on 16 vCPUs (AMD EPYC).", "RPBE relaxation of a bulk metal in the DFT code (1 atoms): 7 s on 8 vCPUs (AMD EPYC).", "RPBE relaxation of a clean slab, 2 runs (64 atoms): 170 to 349 s each on 16 vCPUs (Intel Xeon).", "search for sites and paths on the learned potential PET-OMat-S v1.0.0 (65 atoms): 146 s on 8 vCPUs (AMD EPYC).", "RPBE single points that steer the search in the DFT code, 2 runs (65 atoms): 18 to 34 s each on one H100.", "search for sites and paths on the learned potential PET-OMat-S v1.0.0, corrected to the DFT points so far, 2 runs (65 atoms): 204 to 285 s each on 8 vCPUs (AMD EPYC).", "RPBE points that settle a minimum, and its search for lower states, in the DFT code (65 atoms): 37 s on one H100.", "RPBE points that settle a saddle, and its search for lower states, in the DFT code (65 atoms): 41 s on one H100.", "RPBE single point of a clean slab, with the search for lower states, in the DFT code (64 atoms): 142 s on 16 vCPUs (AMD EPYC).", "RPBE states of a free atom in the DFT code (1 atoms): 22 s on 8 vCPUs (AMD EPYC).", "RPBE single points for the adatom's vibrations in the DFT code, 2 runs (65 atoms): 31 to 46 s each on one H100.", "r²SCAN+rVV10 single point of a clean slab, with the search for lower states, in the DFT code (64 atoms): 958 s on 16 vCPUs (Intel Xeon).", "r²SCAN+rVV10 states of a free atom in the DFT code (1 atoms): 112 s on 8 vCPUs (AMD EPYC).", "r²SCAN+rVV10 points that settle a minimum, and its search for lower states, in the DFT code (65 atoms): 40 s on one H100.", "r²SCAN+rVV10 points that settle a saddle, and its search for lower states, in the DFT code (65 atoms): 64 s on one H100."]}